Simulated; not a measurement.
{"formula": "BaCoP2O7", "space_group": "P-1", "property": "band gap", "method": {"name": "HSE06, without phonons or spin–orbit coupling", "program": "dft", "known_error": "In our tests on 44 magnetic insulators of 3d metals, HSE06 missed the measured gap, mostly an edge of absorption, by 0.7 eV on average, and was usually too wide."}, "notes": ["Whether the gap is direct is judged in the zone of the magnetic cell, which is twice as large as the crystal's primitive cell and folds its bands.", "Excitations within a partly filled d shell can absorb light far below this gap.", "The remaining notes are on the crystal's structure and ground state.", "r²SCAN+U can choose the wrong magnetic order, or give one to a crystal that really has none."], "structure": {"cell": {"a": 5.338, "b": 7.331, "c": 7.596, "alpha": 102.74, "beta": 91.92, "gamma": 94.05}, "sites": [["Ba", "2i", 0.2033, 0.2762, 0.4316], ["Co", "2i", 0.1973, 0.1158, 0.8959], ["P", "2i", 0.2913, 0.6885, 0.9007], ["P", "2i", 0.2998, 0.7683, 0.2869], ["O", "2i", 0.0727, 0.8867, 0.2997], ["O", "2i", 0.105, 0.8439, 0.9105], ["O", "2i", 0.212, 0.5201, 0.7553], ["O", "2i", 0.2729, 0.6263, 0.0911], ["O", "2i", 0.296, 0.6511, 0.4271], ["O", "2i", 0.4394, 0.2278, 0.106], ["O", "2i", 0.4528, 0.1115, 0.7031]], "relaxed_in": "r²SCAN+U (U = 2.3 eV on Co)", "starting_structure": "a measured one from the Crystallography Open Database"}, "values": {"band_gap_eV": 4.97, "gap_type": "direct", "least_direct_gap_eV": 4.97, "sizes_of_the_largest_moments_within_atomic_spheres_μB": {"Co": 2.6}}, "ground_state": {"method": "r²SCAN+U", "program": "dft", "energy_above_hull_meV_per_atom": 0, "band_gap_eV": 3.84, "magnetic_order": "antiferromagnetic"}, "run_times": {"this_property": ["HSE06 single point with band energies (44 atoms, 12 k-points, bands at 2 k-points, spin-polarised): 31 min on 16 vCPUs (AMD EPYC)."]}}